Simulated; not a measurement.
{"formula": "K2CdNiF6", "space_group": "Fm-3m", "property": "electric field gradients and quadrupole couplings", "method": {"name": "r²SCAN+U (U = 2.4 eV on Ni)", "program": "dft", "known_error": "In our tests on 74 crystals, none a known magnet or with a U, 83 quadrupole couplings lay typically 10% from the measured ones, but small ones can be far off, and in four salts with nearly degenerate d orbitals Fe's Mössbauer splittings were mostly 1.6 to 3 times too large."}, "notes": ["The gradients are for atoms at rest. Vzz is the tensor's principal value of largest size.", "The gradients are those of the magnetic state, whose order, uneven filling of the orbitals or slight distortion can give a site a gradient or an asymmetry that the structure's symmetry forbids. Where it makes a site's atoms differ, the largest is given.", "The remaining notes are on the crystal's structure and ground state.", "In our tests on five chlorides and bromides, the gap in r²SCAN with a U was up to 1.5 eV too narrow. We have tested no fluoride, whose gap may be several eV too narrow.", "r²SCAN+U can choose the wrong magnetic order, or give one to a crystal that really has none."], "caution": "The crystal's structure or ground state is in some doubt; see the notes after the results.", "values": {"sites": {"K": {"Vzz_1e21_V_per_m2": 0.0}, "Cd": {"Vzz_1e21_V_per_m2": 0.018, "asymmetry": 0.0}, "Ni": {"Vzz_1e21_V_per_m2": 0.0}, "F": {"Vzz_1e21_V_per_m2": 8.95, "asymmetry": 0.0, "Vzz_axis": "along ⟨100⟩ (along its bonds to Cd and Ni)"}}}, "structure": {"cell": {"a": 8.383}, "sites": [["K", "8c", 0.25, 0.25, 0.25], ["Cd", "4a", 0, 0, 0], ["Ni", "4b", 0.5, 0.5, 0.5], ["F", "24e", 0.2618, 0, 0]], "relaxed_in": "r²SCAN+U (U = 2.4 eV on Ni)", "starting_structure": "a guess, made by putting other elements into a known structure and scaling its cell"}, "ground_state": {"method": "r²SCAN+U", "program": "dft", "energy_above_hull_meV_per_atom": 13, "magnetic_order": "antiferromagnetic"}, "notes_on_the_results": {"notes": ["Among the atoms of F, Vzz lies along 3 different directions.", "By Löwdin's projections, F's p orbital along the axis of Vzz holds 1.86 electrons, and the two across it 1.97 each on average. These counts move charge from anions to cations, so they compare only between sites with like neighbours, and to about 0.03 electron. In our tests an imbalance of under 0.2 electron followed the gradient poorly.", "The remaining notes are on the crystal's structure and ground state.", "In rougher runs, whose k-points may differ, another magnetic order lies only 1.1 meV per Ni above the one that is given, and has a gap in r²SCAN+U that is about 0.3 eV wider."]}, "run_times": {"this_property": ["r²SCAN+U single point with electric field gradients (20 atoms, 216 k-points, spin-polarised): 35 s on 16 vCPUs (Intel Xeon).", "r²SCAN+U single point (20 atoms, 216 k-points, spin-polarised): 35 s on 16 vCPUs (Intel Xeon).", "Together these used 19 vCPU-minutes."]}}